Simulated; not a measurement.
{"formula": "Y5Ga2Ge", "space_group": "I4/mcm", "property": "Bader charges", "method": {"name": "r²SCAN, with Bader's analysis of an all-electron density by linearised augmented plane waves (LAPW), on the structure that was relaxed by PAW", "program": "The DFT code, after a first analysis in the DFT code", "known_error": "LAPW is used since a first analysis by PAW showed a very flat density between the atoms. There a small change of the density can create, remove or multiply the electrons outside the atoms, and the DFT code warns that even a small error or strain can change an atom's charge by over 1 e. We give no figure for LAPW's own error, and these values are for one functional, one volume and one k-mesh, and for its default basis. A larger basis can still change or remove a faint maximum."}, "notes": ["Sites are numbered by element in the order of the structure's list, and are given only where an element's atoms differ by 0.05 e or more.", "A Bader charge is not an oxidation state: in a salt it's usually smaller, and in an alloy it also counts how the atoms share the space.", "Our own script averages the atoms' charges, and gives any maximum of the density on a bond between two like atoms of a non-metal or metalloid to those atoms.", "Electrons between the atoms, as in an electride, count as an atom's unless the density has a maximum there."], "structure": {"cell": {"a": 7.697, "c": 13.699}, "sites": [["Y", "4c", 0, 0, 0], ["Y", "16l", 0.167, 0.667, 0.1472], ["Ga", "8h", 0.3749, 0.8749, 0], ["Ge", "4a", 0, 0, 0.25]], "relaxed_in": "r²SCAN", "starting_structure": "a calculated one from the Alexandria database"}, "values": {"mean_charges_e": {"Y": 1.36, "Ga": -2.11, "Ge": -2.44}, "charges_of_unlike_sites_e": {"Y1": 1.48, "Y2": 1.33}, "mean_basin_volumes_Å3": {"Y": 19.5, "Ga": 32.2, "Ge": 39.3}, "electrons_outside_the_atoms_per_formula_unit": 0.15}, "ground_state": {"method": "r²SCAN", "program": "dft", "energy_above_hull_meV_per_atom": 38, "magnetic_order": "none"}, "notes_on_the_results": {"notes": ["The density has maxima away from the nuclei, whose 0.15 electrons per formula unit belong to no atom.", "Those maxima are faint: on the way to a nearby nucleus the density falls by at most 0.55%. The charges of a formula unit's atoms add up to the electrons outside the atoms, and so depend on them too.", "No other run in this record confirms LAPW's figures."]}, "run_times": {"this_property": ["r²SCAN single point with Bader charges (16 atoms, 245 k-points): 72 s on 4 vCPUs (Intel Xeon).", "r²SCAN all-electron LAPW single point with Bader charges (16 atoms, 245 k-points): 6.4 min on 4 vCPUs (Intel Xeon).", "Together these used 30 vCPU-minutes."]}}